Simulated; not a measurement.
{"step": "a step that breaks In40–O105 and H271–H272 and forms In40–H271, Zn60–O81 and O105–H272, which the search gave in place of Al–O + H₂ → Al–H + H–O", "site": "one of the stack's own Al–O bonds", "place": "0.1 Å into the amorphous InGa₃Zn₂O₈ from interface 1, amorphous InGa₃Zn₂O₈ under amorphous Al₂O₃", "stack": "amorphous Al₂O₃ on amorphous InGa₃Zn₂O₈", "model": "The clean cell has 270 atoms and is 11.0 × 11.0 Å in the plane. It repeats 14 Å of amorphous InGa₃Zn₂O₈ and 11 Å of amorphous Al₂O₃, with no vacuum. The periodic stack has 14 Å of amorphous InGa₃Zn₂O₈ and 11 Å of amorphous Al₂O₃, with two abrupt interfaces and no hydrogen. Both glasses were melted and quenched together, with walls to keep their cations from mixing, on the learned potential NEP89, and then annealed on the learned potential PET-MAD, while a restraint kept the layers from polarising along the normal. This one was chosen from 8 that r²SCAN relaxed, by their energies, gaps, built-in fields and odd coordinations. It was quenched as InGaZnO₄, and Ga then replaced half of the In, evenly in depth and on the sites with fewer neighbours. r²SCAN aged it by keeping whichever of 1022 local disturbances lowered it, and relaxed its atoms and its period at a fixed area. The glass rearranged on that replacement, with atoms moving by up to 2.2 Å, so a site may have other neighbours than in the InGaZnO₄ stack. It is one model of many possible local structures.", "method": "Plane-wave PAW DFT in our DFT code, with waves that fade out about a cutoff of 510 eV and end at 561, the one k-point (¼, ¼, ¼) and 0.01 eV of Gaussian smearing. A model of springs sketched routes for this step, with its possible partners and the sides from which they meet. PET-MAD and another learned potential followed those, and proposed 2 routes. The meta-GGA r²SCAN took a single point at each one's top, and relaxed the ends of each, with all atoms free in a fixed lattice. It ran a climbing-image nudged elastic band of five inner images on 1 of them. The screened hybrid HSE06 then relaxed that route's ends and band again. The values in the double range-separated hybrid HISS are single points on HSE06's structures. The values in r²SCAN+rVV10 and the GGA RPBE are single points on r²SCAN's structures. The periodic images of each stage's fitted dipole are removed by this study's own model of layered dielectrics. Every functional's start, top and end were solved with a search for lower electronic states. This is one step at one site of one model, and another mechanism can be lower. The energies have no vibrations, tunnelling or temperature.", "known_errors": "Against 10 measured activation energies of H₂'s reaction with dangling bonds and of the H's loss, with zero-point terms, HSE06 was 0.35 eV off on average (16% of their size). That missed our marks, but beat predicting no change between like cases. The others' mean misses were: HISS 0.36 eV (17%), r²SCAN 0.39 eV (18%). At the Si and Ge of a channel, its barriers counted from H₂ in the gas were on average 0.33 eV too low (21%), and its energies to free an H atom 0.48 eV too high (18%). Some of the measured barriers count from H₂ dissolved in the oxide, which could move that first error by 0.1 eV (6%) either way. Those are all in Si, SiGe, SiC or SiO₂, and no other material's, passivant's or step's energy was checked. In 162 cases drawn at random, a wider search from another seed found a top over 0.1 eV lower in r²SCAN for 11, by up to 1.05 eV (65% of its barrier). In 124 cases, VASP's r²SCAN barrier on the same structures differed by 0.01 eV on average (0.9%).", "notes": ["The path was begun for the named step, so a more direct one between these ends can be much lower.", "In HSE06 and r²SCAN no part of the molecule ends on the bond's own Al169.", "The two paths differ in whether Zn60–O81 changes, so some of the functionals' spread may come from that."], "conventions": "The reaction energy is the end's less the start's. Each is this route's own local minimum, with the reactants or the products side by side, and their lowest form can lie well under it. Atoms keep their numbers in the clean stack, but for added ones and the site's own H, which follow those, and z runs across the layers. Each near atom is given in one periodic image, so a bond may cross the cell's edge. An IAO charge is an atom's charge in our DFT code's intrinsic atomic orbitals.", "bonds_in_HSE06": {"broken": ["In40–O105", "H271–H272"], "formed": ["In40–H271", "Zn60–O81", "O105–H272"]}, "barrier_eV": {"HSE06": 0.97, "HISS": 1.05, "r²SCAN": 0.95, "r²SCAN+rVV10": 0.95, "RPBE": 0.96}, "reverse_barrier_eV": {"HSE06": 0.09, "HISS": 0.11, "r²SCAN": 0.03, "r²SCAN+rVV10": 0.03, "RPBE": 0.03}, "reaction_energy_eV": {"HSE06": 0.89, "HISS": 0.94, "r²SCAN": 0.92, "r²SCAN+rVV10": 0.92, "RPBE": 0.92}, "eV over the neutral site alone and H₂ in the gas": {"start": {"HSE06": 1.27, "HISS": 1.2, "r²SCAN": 1.25, "r²SCAN+rVV10": 1.15, "RPBE": 1.79}, "top": {"HSE06": 2.24, "HISS": 2.25, "r²SCAN": 2.21, "r²SCAN+rVV10": 2.1, "RPBE": 2.74}, "end": {"HSE06": 2.16, "HISS": 2.14, "r²SCAN": 2.17, "r²SCAN+rVV10": 2.07, "RPBE": 2.71}}, "agreement_of_the_functionals": {"spread_of_the_barrier": "0.10 eV, or 10% of HSE06's barrier", "all_give_the_reaction_energy_one_sign": true}, "paths": {"HSE06": {"distance_along_it_angstrom": [0.0, 0.87, 1.47, 2.14, 3.1, 4.13, 4.55], "uncorrected_energy_eV": [0.0, 0.19, 0.16, 0.21, 0.32, 0.97, 0.88], "lengths_angstrom": {"In40–O105": [2.15, 2.16, 2.16, 2.17, 2.25, 2.71, 2.86], "In40–H271": [3.12, 2.81, 2.87, 2.73, 2.34, 1.89, 1.77], "Zn60–O81": [2.47, 2.5, 2.5, 2.5, 2.35, 2.24, 2.17], "O105–H272": [2.38, 2.11, 2.06, 2.07, 1.86, 1.22, 1.02], "Al169–H271": [2.62, 3.0, 3.15, 3.03, 3.2, 3.16, 3.22], "H271–H272": [0.75, 0.74, 0.74, 0.74, 0.75, 0.96, 1.21]}}, "r²SCAN": {"distance_along_it_angstrom": [0.0, 0.64, 1.38, 1.94, 2.69, 3.39, 3.7], "uncorrected_energy_eV": [0.0, 0.11, 0.19, 0.25, 0.51, 0.95, 0.92], "lengths_angstrom": {"In40–O105": [2.16, 2.17, 2.19, 2.21, 2.45, 2.73, 2.85], "In40–H271": [3.1, 2.87, 2.69, 2.47, 2.16, 1.88, 1.79], "O105–H272": [2.39, 2.25, 1.99, 1.92, 1.74, 1.2, 1.05], "Al169–H271": [2.61, 2.82, 3.17, 3.2, 3.18, 3.16, 3.21], "H271–H272": [0.75, 0.74, 0.74, 0.75, 0.76, 0.98, 1.16]}}}, "hydrogen's_vibrations_in_r²SCAN": {"moving_atoms_with_all_others_held": ["H271", "H272"], "harmonic_modes_per_cm": {"start": [577, 632, 789, 914, 1054, 4208], "top": ["304i", 594, 1177, 1372, 1550, 1855], "end": [618, 1047, 1324, 1362, 1563, 2131], "H₂ in the gas": [4437]}, "zero_point_energy_to_add_eV": {"barrier": {"H": -0.101, "D": -0.071}, "top_over_H₂_in_the_gas": {"H": 0.13, "D": 0.09}, "reverse_barrier": {"H": -0.093, "D": -0.066}, "reaction_energy": {"H": -0.008, "D": -0.006}}}, "rates": {"about": "Estimates as (kT/h) exp(−barrier/kT), with any zero-point term above, and with no entropy or tunnelling. They are for atoms that already lie as at that end, so the supply of a reactant isn't in them. A barrier under 0.15 eV has none, nor has a path with no top between its ends, or an end that is held or that lies over a dip. The isotope ratio is from the harmonic partition functions of the modes above. An error of 0.1 eV is a factor of 18 at 125 °C, and of 6 at 400 °C.", "forward at 125 °C": {"log10_per_second": {"HSE06": 1.9, "HISS": 0.9, "r²SCAN": 2.2, "r²SCAN+rVV10": 2.2, "RPBE": 2.0}, "spread_in_decades": 1.3, "rate_over_that_with_D_for_every_moving_H": 3.0}, "forward at 400 °C": {"log10_per_second": {"HSE06": 6.6, "HISS": 6.0, "r²SCAN": 6.8, "r²SCAN+rVV10": 6.8, "RPBE": 6.7}, "spread_in_decades": 0.8, "rate_over_that_with_D_for_every_moving_H": 2.3}}, "electrons_in_HSE06": {"gap of amorphous InGa₃Zn₂O₈, eV": 2.86, "start": {"iao_charges": {"H271": 0.05, "H272": 0.03, "O105": -0.9, "Al169": 1.35}}, "top": {"iao_charges": {"H271": -0.15, "H272": 0.23, "O105": -0.87, "Al169": 1.36}, "localised orbitals over the valence edge of amorphous InGa₃Zn₂O₈": [{"eV": 0.36, "spin": "both", "filling": 1.0, "largest_shares": {"H271": 0.22, "O105": 0.18, "O103": 0.14, "O246": 0.12}}]}, "end": {"iao_charges": {"H271": -0.2, "H272": 0.31, "O105": -0.81, "Al169": 1.37}, "localised orbitals over the valence edge of amorphous InGa₃Zn₂O₈": [{"eV": 0.5, "spin": "both", "filling": 1.0, "largest_shares": {"H271": 0.26, "O103": 0.2, "O246": 0.1, "O130": 0.08}}]}}, "ends_in_HSE06": {"start": [{"atom": "H271", "bonds_angstrom": {"H272": 0.752}}, {"atom": "H272", "bonds_angstrom": {"H271": 0.752}}, {"atom": "O105", "bonds_angstrom": {"Al169": 1.737, "Al149": 1.749, "In40": 2.148}, "bond_angles_degrees": [98.5, 129.2, 131.3]}, {"atom": "Al169", "bonds_angstrom": {"O254": 1.734, "O113": 1.735, "O105": 1.737, "O119": 1.804}, "bond_angles_degrees": [97.9, 108.4, 109.1, 110.4, 110.7, 119.8]}], "end": [{"atom": "H271", "bonds_angstrom": {"In40": 1.775}}, {"atom": "H272", "bonds_angstrom": {"O105": 1.024}}, {"atom": "O105", "bonds_angstrom": {"H272": 1.024, "Al149": 1.746, "Al169": 1.755}, "bond_angles_degrees": [98.5, 101.8, 151.5]}, {"atom": "Al169", "bonds_angstrom": {"O113": 1.723, "O254": 1.724, "O105": 1.755, "O119": 1.815}, "bond_angles_degrees": [97.7, 98.7, 102.5, 116.2, 117.1, 118.5]}]}, "near_atoms_in_HSE06_angstrom": {"start": {"H272": [0.89, -1.13, 0.96], "H271": [1.01, -0.4, 0.83], "O105": [-1.0, 0.17, 0.32], "In40": [-0.67, -0.11, -1.78], "Al149": [-1.36, -1.49, 0.75], "Al169": [-0.69, 1.53, 1.36], "O130": [-1.36, -2.02, -0.96], "O254": [0.75, 1.23, 2.27], "O119": [-0.69, 2.81, 0.09], "O204": [-0.13, -2.7, 1.16], "O268": [2.18, 1.89, 0.03], "O246": [2.39, -0.9, -0.95], "O103": [0.72, 1.37, -2.29], "Ga12": [0.86, 2.73, -1.01], "Al153": [1.25, -0.44, 2.91], "Zn47": [2.92, -1.38, 0.84], "O82": [-0.45, -1.27, 3.19], "Ga18": [1.76, -2.17, -2.13], "Ga3": [3.16, 0.83, -1.19], "O226": [2.92, 0.17, 2.11], "O78": [0.26, -1.56, -3.09], "Al180": [2.42, 1.95, 1.89], "O134": [-2.82, -1.58, 1.7], "O113": [-2.0, 1.75, 2.47], "O240": [2.01, -2.14, 2.56], "Al172": [0.11, -3.04, 2.93], "O133": [-0.63, 4.12, 3.11], "Al146": [-2.37, 3.47, 3.04], "O81": [0.7, 3.97, -4.01], "Zn60": [0.14, -4.92, -5.17]}, "top, those over 0.1 Å from the start": {"H272": [0.0, 0.0, 0.0], "H271": [0.69, -0.21, -0.64], "O105": [-1.01, 0.15, 0.67], "In40": [-0.63, -0.14, -1.99], "Al169": [-0.69, 1.61, 1.54], "O130": [-1.42, -1.89, -0.95], "O246": [2.62, -0.99, -0.96], "O103": [0.6, 1.52, -2.5], "Zn47": [2.83, -1.43, 0.85], "Ga3": [3.28, 0.79, -1.17], "O78": [0.32, -1.64, -3.16], "Al180": [2.44, 1.94, 1.79], "O113": [-2.03, 1.81, 2.61], "O81": [0.69, 4.09, -4.12]}, "end, those over 0.1 Å from the start": {"H272": [-0.19, 0.11, 0.12], "H271": [0.62, -0.12, -0.75], "O105": [-0.98, 0.15, 0.78], "In40": [-0.59, -0.12, -2.05], "Al169": [-0.68, 1.67, 1.6], "O130": [-1.44, -1.86, -0.94], "O254": [0.83, 1.27, 2.34], "O268": [2.19, 1.87, -0.07], "O246": [2.61, -0.98, -0.95], "O103": [0.58, 1.62, -2.6], "Ga12": [0.85, 2.68, -1.11], "Zn47": [2.83, -1.45, 0.85], "Ga3": [3.28, 0.78, -1.17], "O78": [0.32, -1.66, -3.19], "Al180": [2.45, 1.94, 1.76], "O113": [-2.04, 1.81, 2.64], "Al146": [-2.45, 3.54, 3.09], "O81": [0.7, 4.14, -4.17]}}, "other_routes_in_r²SCAN": ["Its end relaxed to the start's bonds, or most of the way."], "run_times": ["r²SCAN relaxation in our DFT code (270 atoms): 85 s on 16 vCPUs (AMD EPYC).", "r²SCAN single point with a search for lower states in our DFT code, 4 runs (270 to 272 atoms): 137 to 221 s each on 16 vCPUs (AMD EPYC, Intel Xeon).", "sketches of the reaction's routes from a model of springs: 6 s on 2 vCPUs (AMD EPYC).", "searches for saddles and their ends with a learned potential, and not DFT (272 atoms): 29 s on one shared H100.", "search of the reaction's routes with the learned potential PET-MAD (272 atoms): 1,135 s on 16 vCPUs (AMD EPYC).", "r²SCAN single point in our DFT code, 2 runs (272 atoms): 39 to 62 s each on 16 vCPUs (AMD EPYC, Intel Xeon).", "r²SCAN relaxation of a reaction's end in our DFT code, 4 runs (272 atoms): 73 to 208 s each on 16 vCPUs (AMD EPYC, Intel Xeon).", "r²SCAN elastic band in our DFT code (272 atoms): 1,281 s on 16 vCPUs (Intel Xeon).", "HSE06 relaxation in our DFT code (270 atoms): 25 s on one H200.", "HSE06 single point with a search for lower states in our DFT code (270 atoms): 588 s on 32 vCPUs (AMD EPYC).", "HSE06 relaxation of a reaction's end in our DFT code, 2 runs (272 atoms): 17 to 18 s each on one H200.", "HSE06 elastic band in our DFT code (272 atoms): 109 s on one H200.", "HSE06 single point with a search for lower states in our DFT code, 3 runs (272 atoms): 34 to 37 s each on one H200.", "HISS single point with a search for lower states in our DFT code, 3 runs (272 atoms): 51 to 65 s each on one H200.", "HISS single point with a search for lower states in our DFT code (270 atoms): 559 s on 32 vCPUs (AMD EPYC).", "RPBE single point with a search for lower states in our DFT code, 4 runs (270 to 272 atoms): 101 to 228 s each on 16 vCPUs (AMD EPYC, Intel Xeon).", "r²SCAN+rVV10 single point with a search for lower states in our DFT code, 4 runs (270 to 272 atoms): 111 to 158 s each on 16 vCPUs (AMD EPYC).", "r²SCAN displacements of hydrogen in our DFT code, 3 runs (272 atoms): 255 to 405 s each on 16 vCPUs (AMD EPYC, Intel Xeon)."]}